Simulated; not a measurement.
{"formula": "Mg4Pd3As", "space_group": "R-3m", "property": "Bader charges", "method": {"name": "r²SCAN, with Bader's analysis of the density", "program": "our DFT code", "known_error": "In our tests on over 100 crystals, our DFT code's and VASP's mean charges of an element differed by 0.01 e in the median, and by about 0.3 e at most, in perchlorates, where our DFT code's match a calculation with all the electrons."}, "notes": ["Sites are numbered by element in the order of the structure's list, and are given only where an element's atoms differ by 0.05 e or more.", "A Bader charge is not an oxidation state: in a salt it's usually smaller, and in an alloy it also counts how the atoms share the space.", "Our own script averages the atoms' charges, and gives any maximum of the density on a bond between two like atoms of a non-metal or metalloid to those atoms.", "Electrons between the atoms, as in an electride, count as an atom's unless the density has a maximum there."], "structure": {"cell": {"a": 4.476, "c": 22.887}, "sites": [["Mg", "6c", 0, 0, 0.1199], ["Mg", "6c", 0, 0, 0.3727], ["Pd", "3a", 0, 0, 0], ["Pd", "6c", 0, 0, 0.2552], ["As", "3b", 0, 0, 0.5]], "relaxed_in": "r²SCAN", "starting_structure": "a calculated one from the Alexandria database"}, "values": {"mean_charges_e": {"Mg": 1.6, "Pd": -1.56, "As": -1.7}, "charges_of_unlike_sites_e": {"Pd1": -1.63, "Pd2": -1.53}, "mean_basin_volumes_Å3": {"Mg": 5.7, "Pd": 26.4, "As": 30.3}}, "ground_state": {"method": "r²SCAN", "program": "our DFT code", "energy_above_hull_meV_per_atom": 112, "magnetic_order": "none"}, "run_times": {"this_property": ["Our DFT code, r²SCAN single point with Bader charges (8 atoms, 864 k-points): 34 s on 4 vCPUs (Intel Xeon)."]}}